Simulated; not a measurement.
{"formula": "LaInSe2", "space_group": "Amm2", "property": "band gap under pressure", "method": {"name": "r²SCAN+rVV10, from cells of slightly less and more volume with the shape and atoms relaxed, at 0 K", "program": "dft", "known_error": "In our tests of r²SCAN on nine mostly stiff crystals without moments, the gap's dE/d ln V was on average 1.0 eV from the measured one and its dE/dP 7 meV per GPa, though a soft crystal's error per GPa can be many times that."}, "caution": "Some of these results are doubtful; see the notes after them.", "structure": {"cell": {"a": 4.424, "b": 4.167, "c": 11.365}, "sites": [["La", "2a", 0, 0, 0], ["In", "2b", 0.5, 0, 0.2112], ["Se", "2a", 0, 0, 0.7139], ["Se", "2b", 0.5, 0, 0.4428]], "relaxed_in": "r²SCAN+rVV10", "starting_structure": "a calculated one from the Alexandria database"}, "values": {"gap_slope_with_pressure_meV_per_GPa": -9.1, "gap_slope_with_log_volume_eV": 0.58, "least_direct_gap_slope_with_log_volume_eV": 0.16, "hydrostatic_bulk_modulus_GPa": 63.2}, "ground_state": {"method": "r²SCAN+rVV10", "program": "dft", "energy_above_hull_meV_per_atom": 22, "band_gap_eV": 0.17, "magnetic_order": "none"}, "notes_on_the_results": {"notes": ["With 1% less and more volume (steps of 0.01 in ln V), and the shape and atoms relaxed, the pressure changes by +0.65 and −0.62 GPa, which is a bulk modulus of 63.2 GPa. Each 1% of volume changes a by 0.33%, b by 0.34% and c by 0.33%.", "The r²SCAN+rVV10 gap changes by −6 meV when squeezed and by +5 meV when stretched, so dE/d ln V is 0.58 eV and dE/dP is −9.1 meV per GPa.", "The least direct gap changes by −2 meV when squeezed and by +1 meV when stretched, so its dE/d ln V is 0.16 eV and its dE/dP is −2.6 meV per GPa.", "Its elastic constants didn't settle whether the structure is mechanically stable, and these results are for it with its symmetry kept.", "A slope of under 1 eV in the volume is within the method's error, so even its sign is unsure.", "The remaining notes are on the crystal's structure and ground state.", "In r²SCAN+rVV10, a gap as narrow as this crystal's is often half the real one, or less."]}, "run_times": {"this_property": ["r²SCAN+rVV10 relaxation in a fixed cell, 6 runs (4 atoms, 420 k-points): from 14 s (2 steps) to 35 s (4 steps) on 4 vCPUs (AMD EPYC), summing to 2.4 min.", "r²SCAN+rVV10 single point with band energies, 3 runs (4 atoms, 200 k-points, bands at 218 k-points): 11 to 13 s each on 4 vCPUs (AMD EPYC), summing to 36 s.", "Together these used 12 vCPU-minutes."]}}